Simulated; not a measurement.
{"formula": "La3Se4", "space_group": "I-43d", "property": "surface energy and work function", "of": {"face": "(1 0 0)", "terminations": ["La, with 2 Se at 0.45 Å beneath it as cut", "2 Se, with 2 La at 0.68 Å beneath it as cut"]}, "method": {"name": "r²SCAN+rVV10 on a slab", "program": "dft", "known_error": "In our r²SCAN tests, work functions were 0.2 eV too low on average and up to 0.7 (37 faces of 16 crystals), and five elements' mean surface energies within 21% of measurement; compounds' are untested."}, "notes": ["The surface stress is rough: in our test on one face of a metal, it went from 0.8 to 1.9 N/m with the mesh and the thickness.", "The cut breaks 19.5 La–Se (3.06 to 3.22 Å) bonds per nm², for the two new faces together.", "The slab's two sides differ, so its energy and stress are their means, and any pair of numbers is in the order of the terminations.", "The slab is bare and stoichiometric. A learned potential (PET-OMat) chose its cut and starting positions, from which r²SCAN+rVV10 relaxed it, with its middle held. A reconstruction may have been missed, and no other thickness was tried."], "structure": {"cell": {"a": 9.057}, "sites": [["La", "12a", 0.375, 0, 0.25], ["Se", "16c", 0.0752, 0.0752, 0.0752]], "relaxed_in": "r²SCAN+rVV10", "starting_structure": "a measured one from the Crystallography Open Database", "slab": {"atoms": 42, "thickness_A": 13.6, "surface_cell": {"a": 9.06, "b": 9.06, "gamma": 90.0}}}, "values": {"mean_surface_energy_J_per_m2": 0.9, "work_function_eV": [2.39, 3.0], "mean_tensile_surface_stress_averaged_over_directions_N_per_m": 0.5, "outer_atoms_move_out_from_slab_middle_A": [{"La": -0.33}, {"Se": -0.08}]}, "ground_state": {"method": "r²SCAN+rVV10", "program": "dft", "energy_above_hull_meV_per_atom": 6, "magnetic_order": "none"}, "notes_on_the_results": {"notes": ["Another cut of this face gives 0.82 J/m², as the mean of its two sides.", "Another cut of this face gives 0.91 J/m²."]}, "run_times": {"this_property": ["The learned potential PET-OMat, first guess at the structure, which DFT may not use (14 atoms): 7 s on 4 vCPUs (Intel Xeon).", "The learned potential PET-OMat, screening and relaxations of candidate slabs, 3 runs (at most 112 atoms): from 54 s (1 face) to 3.4 min (9 faces) on 16 vCPUs (AMD EPYC), summing to 5.8 min.", "r²SCAN+rVV10 relaxation in a fixed cell, 8 runs (cell with vacuum): from 67 s (28 atoms, 25 k-points, 5 steps) to 3.4 min (56 atoms, 15 k-points, 6 steps) on 16 vCPUs (AMD EPYC), summing to 16 min.", "r²SCAN+rVV10 single point, 12 runs: from 57 s (14 atoms, 540 k-points) to 4.1 min (56 atoms, 28 k-points, cell with vacuum) on 16 vCPUs, summing to 24 min.", "Together these used 12 vCPU-hours.", "These runs were for 8 cuts of its faces together."]}}